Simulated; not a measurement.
{"formula": "(H3O)4(SO4)2·9H2O", "space_group": "Cm", "property": "Bader charges", "method": {"name": "r²SCAN+rVV10, with Bader's analysis of the density", "program": "our DFT code", "known_error": "In our tests on over 100 crystals, our DFT code's and VASP's mean charges of an element differed by 0.01 e in the median, and by about 0.3 e at most, in perchlorates, where our DFT code's match a calculation with all the electrons."}, "notes": ["Sites are numbered by element in the order of the structure's list, and are given only where an element's atoms differ by 0.05 e or more.", "A Bader charge is not an oxidation state: in a salt it's usually smaller, and in an alloy it also counts how the atoms share the space.", "Our own script averages the atoms' charges, and gives any maximum of the density on a bond between two like atoms of a non-metal or metalloid to those atoms.", "The remaining notes are on the crystal's structure and ground state.", "In a crystal of molecules, the gap in r²SCAN+rVV10 was typically 35 to 45% narrower than by G₀W₀ in our tests."], "caution": "The crystal's structure or ground state is in some doubt; see the notes after the results.", "structure": {"cell": {"a": 6.131, "b": 26.41, "c": 5.792, "beta": 111.07}, "sites": [["H", "2a", 0, 0, 0], ["H", "2a", 0.2346, 0, 0.7309], ["H", "4b", 0.032, 0.0963, 0.2644], ["H", "4b", 0.0008, 0.2319, 0.2449], ["H", "4b", 0.0258, 0.2028, 0.5261], ["H", "4b", 0.0732, 0.4226, 0.5827], ["H", "4b", 0.0732, 0.3951, 0.828], ["H", "4b", 0.0985, 0.0335, 0.4751], ["H", "4b", 0.2372, 0.1955, 0.4134], ["H", "4b", 0.2473, 0.4672, 0.8918], ["H", "4b", 0.2273, 0.3277, 0.5771], ["H", "4b", 0.3201, 0.4194, 0.3418], ["H", "4b", 0.3557, 0.0299, 0.1041], ["H", "4b", 0.3677, 0.2745, 0.8913], ["H", "4b", 0.4208, 0.2186, -0.008], ["H", "4b", 0.4622, 0.347, 0.7852], ["S", "4b", 0.393, 0.1287, 0.1653], ["O", "2a", 0.1923, 0, 0.5461], ["O", "2a", 0.2664, 0, 0.0165], ["O", "2a", 0.8309, 0, -0.0154], ["O", "4b", -0.0155, 0.3483, -0.0134], ["O", "4b", -0.0088, 0.0818, 0.4002], ["O", "4b", 0.0147, 0.4207, 0.2552], ["O", "4b", 0.141, 0.4228, 0.7629], ["O", "4b", 0.1161, 0.2193, 0.4292], ["O", "4b", 0.1397, 0.1191, 0.0512], ["O", "4b", 0.3599, 0.2512, 0.022], ["O", "4b", 0.3869, 0.3178, 0.6826], ["O", "4b", 0.4416, 0.1623, 0.3843]], "relaxed_in": "r²SCAN+rVV10", "starting_structure": "a measured one from the Crystallography Open Database"}, "values": {"mean_charges_e": {"H": 0.66, "S": 4.06, "O": -1.32}, "charges_of_unlike_sites_e": {"O1": -1.28, "O2": -1.27, "O3": -1.29, "O4": -1.41, "O5": -1.25, "O6": -1.42, "O7": -1.27, "O8": -1.28, "O9": -1.42, "O10": -1.25, "O11": -1.26, "O12": -1.42}, "mean_basin_volumes_Å3": {"H": 1.5, "S": 3.6, "O": 17.9}}, "ground_state": {"method": "r²SCAN+rVV10", "program": "our DFT code", "energy_above_hull_meV_per_atom": 0, "magnetic_order": "none"}, "notes_on_the_results": {"notes": ["The basins leave out 2% of the cell, where the density is under 0.001 electrons per bohr³.", "The remaining notes are on the crystal's structure and ground state.", "Its volume ends 6% smaller than in the measured structure from which it began. The calculation leaves out thermal and zero-point expansion.", "Learned potentials relaxed some other structures of this formula and put them higher, and DFT didn't calculate them, so one may still be lower."]}, "run_times": {"this_property": ["Our DFT code, r²SCAN+rVV10 single point with Bader charges (53 atoms, 96 k-points): 41 s on 16 vCPUs (AMD EPYC)."]}}